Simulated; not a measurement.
{"formula": "Gd5Mo2O12", "space_group": "P1", "property": "magnetic ordering temperature, exchange couplings and magnons", "method": {"name": "r²SCAN linear response, with a classical Monte Carlo", "program": "The DFT code and UppASD 6.0.2", "known_error": "On insulators it came within a fifth of the measured ordering temperature for 10 of 16 in our first test, but within a quarter for only 3 of 11 in a second, where it gave 0.5 to 5 times the measured one."}, "notes": ["These values belong to the calculated collinear order, which may well not be the real one, and another order would have others.", "The spins are turned slightly, with all the electrons free to relax, and the energy is mapped on E = −Σ J e·e over pairs of unit vectors, so a positive J favours parallel spins.", "The response is on a k-mesh of 120 points, with 202 empty bands and a smearing of 0.05 eV.", "The response leaves out the U with which the crystal was relaxed.", "The model leaves out anisotropy, which can hold a collinear order against a small gain.", "The Curie–Weiss temperature is much rougher than an ordering temperature, and can have the wrong sign where couplings compete.", "A coupling's neighbours are the number of such pairs that an atom of its first site has, on average.", "An element's sites are numbered as they come in the structure.", "The remaining notes are on the crystal's structure and ground state.", "The gap in r²SCAN+U may be too narrow, but a U on Mo or W can also open a gap in a crystal that is really a metal.", "r²SCAN+U can choose the wrong magnetic order, or give one to a crystal that really has none.", "With a U, an order of the d orbitals can distort a crystal far more than it really does."], "caution": "Some of these results are doubtful; see the notes after them.", "structure": {"cell": {"a": 5.845, "b": 6.864, "c": 7.565, "alpha": 106.05, "beta": 90.11, "gamma": 115.11}, "sites": [["Gd", "1a", 0, 0, 0], ["Gd", "1a", 0.0005, 0.9864, 0.4656], ["Gd", "1a", 0.3074, 0.6113, 0.1365], ["Gd", "1a", 0.6128, 0.2226, 0.2793], ["Gd", "1a", 0.6225, 0.2349, 0.8144], ["Mo", "1a", 0.0944, 0.6101, 0.6397], ["Mo", "1a", 0.5468, 0.6109, 0.6338], ["O", "1a", 0.2115, 0.9195, 0.2139], ["O", "1a", 0.214, 0.9248, 0.7174], ["O", "1a", 0.3116, 0.6107, 0.8372], ["O", "1a", 0.3201, 0.6096, 0.4409], ["O", "1a", 0.4036, 0.2975, 0.06], ["O", "1a", 0.4081, 0.2777, 0.5603], ["O", "1a", 0.7171, 0.9235, 0.2169], ["O", "1a", 0.7402, 0.9443, 0.7242], ["O", "1a", 0.8172, 0.6109, 0.8151], ["O", "1a", 0.8228, 0.6109, 0.4552], ["O", "1a", 0.8991, 0.2955, 0.5571], ["O", "1a", 0.9042, 0.3044, 0.0663]], "relaxed_in": "r²SCAN+U (U = 2.7 eV on Mo)", "starting_structure": "a guess, made by putting other elements into another crystal's structure, and relaxing or resizing it with learned potentials"}, "values": {"curie_temperature_K": null, "mean_field_temperature_K": null, "curie_weiss_temperature_K": -15, "model_keeps_the_order": false, "magnon_bandwidth_meV": null, "mean_spins_with_what_they_induce_μB": {"Gd3": 6.98, "Gd4": 6.97, "Gd1": 6.99, "Gd5": 7.0, "Gd2": 6.98, "Mo2": 0.95}, "chief_couplings": [{"pair": "Gd2–Mo2", "distance_Å": 3.36, "neighbours": 1, "spins": "opposed", "J_meV": -4.8}, {"pair": "Gd2–Mo2", "distance_Å": 3.94, "neighbours": 1, "spins": "opposed", "J_meV": 2.6}, {"pair": "Gd4–Mo2", "distance_Å": 3.37, "neighbours": 1, "spins": "opposed", "J_meV": -5.46}, {"pair": "Gd5–Mo2", "distance_Å": 3.41, "neighbours": 1, "spins": "parallel", "J_meV": -0.41}, {"pair": "Gd5–Mo2", "distance_Å": 3.95, "neighbours": 1, "spins": "parallel", "J_meV": 2.8}, {"pair": "Gd1–Mo2", "distance_Å": 3.42, "neighbours": 1, "spins": "parallel", "J_meV": -0.34}, {"pair": "Gd4–Gd5", "distance_Å": 3.54, "neighbours": 1, "spins": "opposed", "J_meV": -0.71}, {"pair": "Gd1–Gd2", "distance_Å": 3.55, "neighbours": 1, "spins": "opposed", "J_meV": -0.72}, {"pair": "Gd4–Gd1", "distance_Å": 3.62, "neighbours": 2, "spins": "opposed", "J_meV": -1.0}, {"pair": "Gd3–Mo2", "distance_Å": 4.05, "neighbours": 1, "spins": "opposed", "J_meV": -1.28}, {"pair": "Gd3–Gd4", "distance_Å": 3.62, "neighbours": 1, "spins": "parallel", "J_meV": -1.02}]}, "ground_state": {"method": "r²SCAN+U", "program": "dft", "energy_above_hull_meV_per_atom": 0, "magnetic_order": "ferrimagnetic", "kind_of_order_is_decided_in_this_method": false}, "notes_on_the_results": {"notes": ["In this calculation it is an insulator. That is judged on a k-mesh, between whose points so narrow a gap may close.", "All of one atom's couplings add up to: Gd3 +1.37, Gd4 +6.39, Gd1 +1.76, Gd5 +1.75, Gd2 +2.15, Mo2 +10.7 meV. In such a sum each counts as positive where it favours this order. The model fades them out between 7 and 14 Å, and each sum is of the faded ones, though the chief couplings are given whole. In the model, parallel spins lie 4.8 meV per spin above this order, with the structure held.", "Cooled in UppASD, the model ends in another collinear order, 1.8 meV per spin below this order. That gain is 47.1% of the cooled state's energy. In that state the Gd3–Gd4 pairs at 3.62 Å that are parallel in this order have a mean cosine of −1.00, and the Gd2–Mo2 pairs at 3.94 Å that are opposed in this order have a mean cosine of +1.00.", "In a classical Monte Carlo (UppASD) the cooled state orders at 13 K, against 41 K in mean field. Since that state isn't the collinear order that was calculated, neither of its temperatures is given as a value. Couplings from small turns may not hold so far from the calculated order, so they suggest only that turning some spins would lower it. In a ferrimagnet the Curie–Weiss temperature describes only the susceptibility far above the transition, and says little about the transition itself.", "In our tests this response put near neighbours' couplings up to about 4 meV too far in favour of the order that it started from. With couplings as weak as these, that can decide whether the order is stable, and raise its temperature.", "With the same couplings, quantum spins that all had one S would have mean-field and Curie–Weiss temperatures (S + 1)/S times as large as these classical ones. But the model's moments differ in size, and if the real spins do too, no such factor holds.", "The remaining notes are on the crystal's structure and ground state.", "The crystal's structure is within 0.1 Å of space group C2.", "The crystal's relaxation began in space group C2/m with 19 atoms in the primitive cell, and didn't keep that symmetry.", "The magnetic order is undecided, since the lowest states are too close to rank with confidence.", "Against the structure on which the magnetic orders were first compared, the lowest one's relaxation strains the crystal by up to 3.3% and shifts atoms by up to 0.13 Å.", "A U works against bonds between atoms of Mo or W, and favours moments in their place: in our tests with r²SCAN, it removed the pairs of MoO₂'s measured structure, and took the real La₂Mo₂O₇ from 9 to 67 meV per atom above the hull. Here such atoms have moments and lie near enough to bond, so those moments, the structure and any gap may be false."]}, "run_times": {"this_property": ["r²SCAN single point (19 atoms, 60 k-points, spin-polarised, light settings): 38 s on 16 vCPUs (AMD EPYC).", "r²SCAN single point with exchange couplings (19 atoms, 120 k-points, spin-polarised): 13 min on 32 vCPUs (AMD EPYC).", "UppASD, classical Heisenberg Monte Carlo temperature scan with the model's ground state (6 spins and 799 couplings per cell, supercells of some thousands of spins): 24 s on 16 vCPUs (Intel Xeon).", "Together these used 7.4 vCPU-hours."]}}